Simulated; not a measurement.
{"material": "ScGe on 4H-SiC(000-1)", "family": "contacts to silicon carbide", "design": {"semiconductor": "4H-SiC", "face": "(000-1)", "contact": "ScGe"}, "name": "ScGe on 4H-SiC(000-1)", "semiconductor": "4H-SiC", "semiconductor_face": "(000-1)", "contact": "ScGe", "contact_structure": "CrB type", "contact_space_group": "Cmcm", "spin": "none, so any magnetic order is left out", "terminating_element": null, "segregated_element": null, "method": "Periodic cells of alternating semiconductor and contact, each with two interfaces and its own orientation of the contact, which takes the strain. The learned potential PET-MAD chose each cell's endings and arrangement. Our DFT code then relaxed all but the semiconductor's middle in r²SCAN (PAW, 480 eV). A barrier joins r²SCAN's Fermi level to the bulk's HSE06 band edges through the electrostatic potential in that middle, with spin–orbit coupling in the valence edge. It is the named face's, and the interface energy is the mean of that face's and the opposite one's. The interface energy is against the bulk semiconductor and the strained contact, whose strain energy is the learned potential's, at the chemical potentials given, which are in the middle of any range that is left free, and against the pure element for any added atoms. That with no reservoir has each cell at the potentials that favour it least, of those that the two crystals allow. A relaxation has settled once its forces are under 0.12 eV/Å and the next step promises under 0.03 eV, or once they are under 0.35 eV/Å and two steps have gained under 0.03 eV.", "check_against_measurements": {"summary": "This method failed its comparison with measurements on such contacts. Against 8 published barriers of cleanly laid or reacted contacts on bare 6H-SiC, it was 0.39 eV off (root mean square), and 0.18 eV too high on average. Seven more, on oxygen-covered 3C-SiC, were 0.71 eV too low. Over all 15, the difference between two contacts was 0.51 eV off, which is worse than the 0.41 eV of predicting none, and had the right sign in only 12 of 23 pairs that differ by 0.2 eV or more. Most compounds, and interface energies, are unchecked. The calculated gaps are 0.11 to 0.14 eV under the measured ones in Hara's thesis (Kyoto University). So these values are this method's, and aren't known to be a real contact's.", "properties": {}}, "notes": ["on this polar face the barrier is rough, as the potential's slope in the semiconductor's middle is followed in a straight line to the face", "every interface is clean and at 0 K; the search lets the outer 3 to 4 Å of each crystal mix, which for a reactive metal can take up most or all of the contact, as that may be only 11 Å thick", "the search is short and can miss the lowest arrangement, and the barriers have no image lowering or band bending", "the k-mesh is shifted to leave out the zone's centre, so states at a band's very edge aren't sampled; a negative barrier means that the Fermi level lies in the band, and its size is rough", "VASP supplied the band edges' small steps from the k-mesh to the true extrema, and the spin–orbit shift", "the search could add or remove outer atoms, so the element that meets the contact needn't be the one that usually ends this face"], "electron_barrier_eV": 1.55, "hole_barrier_eV": 1.59, "hse06_band_gap_eV": 3.14, "interface_energy_J_per_m2": 1.72, "interface_energy_with_no_reservoir_J_per_m2": 2.24, "values_are": "means over the cells", "cells_without_a_result": 0, "barrier_standard_error_eV": 0.17, "barrier_standard_error_is": "from these cells' scatter", "chemical_potentials_against_the_elements_eV": {"Si": -0.36, "C": -0.36, "Sc": -0.91, "Ge": -0.91}, "cells": [{"contact_face": "(001)", "contact_strains_percent": [3.6, -2.3], "area_angstrom2": 41.0, "formula": "C45Ge12Sc15Si46", "electron_barrier_eV": 1.2, "hole_barrier_eV": 1.93, "interface_energy_J_per_m2": 1.69, "rough_electron_barrier_at_the_opposite_face_eV": 1.3, "k_mesh": [6, 4, 1], "largest_force_eV_per_angstrom": 0.074, "relaxation_settled": true, "thickest_mixed_layer_angstrom": 0.0, "contact_atoms": 27, "contact_atoms_over_3.6_angstrom_from_the_semiconductors": 17, "structure_from_the_learned_potential": {"lattice_angstrom": [[4.614, 2.664, 0.0], [-6.152, 5.327, 0.0], [3.425, -1.35, 36.447]], "species": ["Ge", "Sc", "Sc", "Ge", "Ge", "Sc", "Sc", "Si", "Si", "Si", "Si", "Si", "Si", "C", "C", "C", "C", "C", "Si", "Si", "Si", "Si", "Si", "C", "C", "C", "C", "C", "Si", "Si", "Si", "Si", "Si", "C", "C", "C", "C", "C", "Si", "Si", "Si", "Si", "Si", "C", "C", "C", "C", "C", "Si", "Si", "Si", "Si", "Si", "C", "C", "C", "C", "C", "Si", "Si", "Si", "Si", "Si", "C", "C", "C", "C", "C", "Si", "Si", "Si", "Si", "Si", "C", "C", "C", "C", "C", "Si", "Si", "Si", "Si", "Si", "C", "C", "C", "C", "C", "Si", "Si", "Si", "Si", "Si", "C", "C", "C", "C", "C", "Sc", "Sc", "Sc", "Ge", "Ge", "Sc", "Ge", "Sc", "Ge", "Ge", "Sc", "Sc", "Sc", "Sc", "Ge", "Ge", "Ge", "Ge", "Sc", "Sc"], "cartesian_positions_angstrom": [[-2.188, 1.756, -14.664], [-3.518, 6.538, -14.608], [-0.512, 3.96, -14.61], [-5.186, 4.367, -14.492], [1.37, 2.943, -12.822], [-0.45, 0.853, -12.824], [-3.207, 3.42, -12.632], [-1.526, 5.725, -12.541], [-1.511, 2.633, -10.478], [1.539, 2.706, -10.42], [-3.015, 5.363, -10.387], [-0.094, 5.338, -10.368], [-1.511, 7.943, -10.352], [-3.092, 3.544, -9.867], [1.571, 0.91, -9.797], [3.086, 3.551, -9.77], [-0.024, 3.56, -9.785], [-1.542, 6.224, -9.637], [-3.08, 3.552, -7.906], [3.082, 3.553, -7.875], [-4.602, 6.227, -7.878], [-0.006, 3.554, -7.885], [-1.542, 6.22, -7.799], [1.535, 4.446, -7.278], [0.005, 1.78, -7.266], [-4.599, 4.449, -7.254], [-1.546, 4.426, -7.254], [3.069, 1.789, -7.23], [0.001, 1.777, -5.358], [-4.604, 4.445, -5.35], [-3.08, 7.11, -5.341], [1.536, 4.445, -5.363], [-1.54, 4.432, -5.352], [1.536, 0.89, -4.72], [-3.076, 3.55, -4.721], [-1.535, 6.215, -4.729], [3.073, 3.559, -4.726], [0.002, 3.552, -4.729], [1.538, 0.888, -2.832], [-3.076, 3.552, -2.832], [-1.538, 6.215, -2.832], [3.076, 3.552, -2.832], [0.0, 3.552, -2.832], [-3.076, 5.327, -2.209], [-1.538, 2.664, -2.209], [0.0, 5.327, -2.209], [0.0, 0.0, -2.209], [1.538, 2.664, -2.209], [-3.076, 5.327, -0.315], [-1.538, 2.664, -0.315], [0.0, 5.327, -0.315], [0.0, 0.0, -0.315], [1.538, 2.664, -0.315], [1.538, 0.888, 0.315], [-3.076, 3.552, 0.315], [-1.538, 6.215, 0.315], [3.076, 3.552, 0.315], [0.0, 3.552, 0.315], [1.538, 0.888, 2.203], [-3.076, 3.552, 2.203], [-1.538, 6.215, 2.203], [3.076, 3.552, 2.203], [0.0, 3.552, 2.203], [0.0, 1.776, 2.826], [-4.614, 4.44, 2.826], [-3.076, 7.103, 2.826], [1.538, 4.44, 2.826], [-1.538, 4.44, 2.826], [-0.001, 1.776, 4.72], [-4.614, 4.438, 4.72], [-3.077, 7.104, 4.721], [1.538, 4.438, 4.72], [-1.537, 4.438, 4.722], [1.535, 0.887, 5.352], [-3.078, 3.548, 5.354], [-1.539, 6.214, 5.353], [3.076, 3.552, 5.356], [0.002, 3.551, 5.359], [1.531, 0.885, 7.234], [-1.54, 6.216, 7.236], [-3.079, 3.543, 7.238], [3.079, 3.553, 7.242], [0.007, 3.548, 7.244], [-3.083, 5.32, 7.845], [-1.535, 2.67, 7.859], [1.55, 2.657, 7.869], [-0.005, -0.0, 7.868], [-0.006, 5.321, 7.874], [-3.12, 5.311, 9.719], [-1.498, 2.723, 9.753], [1.605, 2.612, 9.768], [-0.042, 5.327, 9.77], [4.594, 2.65, 9.776], [-1.599, 6.191, 10.383], [-3.092, 3.551, 10.42], [0.058, 3.518, 10.432], [3.099, 3.616, 10.431], [-4.618, 6.174, 10.439], [1.502, 4.46, 11.839], [0.075, 1.579, 12.138], [-3.356, 4.91, 12.384], [-1.33, 6.609, 12.444], [-1.894, 2.858, 14.065], [2.921, 2.454, 14.38], [-4.951, 5.703, 14.445], [-0.234, 5.137, 14.482], [1.717, 4.24, 16.167], [-1.421, 6.875, 16.254], [-0.022, 2.075, 16.194], [-3.061, 4.652, 16.204], [-0.127, 5.21, 18.09], [2.916, 2.56, 18.101], [-1.8, 3.033, 18.09], [-4.901, 5.68, 18.1], [1.712, 4.266, 19.962], [-1.387, 6.914, 19.964], [0.021, 2.089, 19.946], [-3.029, 4.696, 19.95]]}, "structure_relaxed_in_r2scan": {"lattice_angstrom": [[4.614, 2.664, 0.0], [-6.152, 5.327, 0.0], [3.428, -1.271, 36.435]], "species": ["Ge", "Sc", "Sc", "Ge", "Ge", "Sc", "Sc", "Si", "Si", "Si", "Si", "Si", "Si", "C", "C", "C", "C", "C", "Si", "Si", "Si", "Si", "Si", "C", "C", "C", "C", "C", "Si", "Si", "Si", "Si", "Si", "C", "C", "C", "C", "C", "Si", "Si", "Si", "Si", "Si", "C", "C", "C", "C", "C", "Si", "Si", "Si", "Si", "Si", "C", "C", "C", "C", "C", "Si", "Si", "Si", "Si", "Si", "C", "C", "C", "C", "C", "Si", "Si", "Si", "Si", "Si", "C", "C", "C", "C", "C", "Si", "Si", "Si", "Si", "Si", "C", "C", "C", "C", "C", "Si", "Si", "Si", "Si", "Si", "C", "C", "C", "C", "C", "Sc", "Sc", "Sc", "Ge", "Ge", "Sc", "Ge", "Sc", "Ge", "Ge", "Sc", "Sc", "Sc", "Sc", "Ge", "Ge", "Ge", "Ge", "Sc", "Sc"], "cartesian_positions_angstrom": [[-2.181, 1.696, -14.679], [-3.529, 6.517, -14.597], [-0.505, 3.895, -14.605], [-5.182, 4.328, -14.456], [1.397, 2.934, -12.796], [-0.398, 0.832, -12.859], [-3.184, 3.365, -12.616], [-1.476, 5.576, -12.572], [-1.495, 2.608, -10.494], [1.541, 2.713, -10.39], [-3.023, 5.373, -10.395], [-0.108, 5.33, -10.375], [-1.529, 7.963, -10.373], [-3.093, 3.543, -9.893], [1.565, 0.911, -9.799], [3.074, 3.547, -9.725], [-0.022, 3.562, -9.773], [-1.549, 6.231, -9.648], [-3.084, 3.55, -7.919], [3.073, 3.557, -7.86], [-4.6, 6.229, -7.883], [-0.013, 3.557, -7.882], [-1.548, 6.226, -7.81], [1.527, 4.452, -7.262], [0.005, 1.781, -7.256], [-4.603, 4.45, -7.256], [-1.553, 4.431, -7.251], [3.068, 1.789, -7.217], [0.002, 1.779, -5.356], [-4.606, 4.446, -5.354], [-3.081, 7.11, -5.34], [1.533, 4.449, -5.359], [-1.545, 4.433, -5.353], [1.536, 0.89, -4.716], [-3.078, 3.554, -4.717], [-1.536, 6.216, -4.726], [3.073, 3.56, -4.722], [-0.001, 3.554, -4.725], [1.538, 0.888, -2.832], [-3.076, 3.552, -2.832], [-1.538, 6.215, -2.832], [3.076, 3.552, -2.832], [0.0, 3.552, -2.832], [-3.076, 5.327, -2.209], [-1.538, 2.664, -2.209], [0.0, 5.327, -2.209], [0.0, 0.0, -2.209], [1.538, 2.664, -2.209], [-3.076, 5.327, -0.315], [-1.538, 2.664, -0.315], [0.0, 5.327, -0.315], [0.0, 0.0, -0.315], [1.538, 2.664, -0.315], [1.538, 0.888, 0.315], [-3.076, 3.552, 0.315], [-1.538, 6.215, 0.315], [3.076, 3.552, 0.315], [0.0, 3.552, 0.315], [1.538, 0.888, 2.203], [-3.076, 3.552, 2.203], [-1.538, 6.215, 2.203], [3.076, 3.552, 2.203], [0.0, 3.552, 2.203], [0.0, 1.776, 2.826], [-4.614, 4.44, 2.826], [-3.076, 7.103, 2.826], [1.538, 4.44, 2.826], [-1.538, 4.44, 2.826], [-0.001, 1.773, 4.719], [-4.614, 4.436, 4.719], [-3.077, 7.101, 4.721], [1.538, 4.436, 4.719], [-1.538, 4.435, 4.722], [1.535, 0.884, 5.351], [-3.078, 3.546, 5.352], [-1.538, 6.212, 5.354], [3.076, 3.55, 5.354], [0.002, 3.547, 5.355], [1.531, 0.881, 7.238], [-1.542, 6.21, 7.241], [-3.078, 3.539, 7.239], [3.079, 3.548, 7.243], [0.006, 3.543, 7.244], [-3.085, 5.315, 7.846], [-1.536, 2.664, 7.862], [1.55, 2.654, 7.867], [-0.006, -0.004, 7.872], [-0.005, 5.314, 7.868], [-3.116, 5.306, 9.722], [-1.507, 2.698, 9.758], [1.589, 2.611, 9.768], [-0.045, 5.316, 9.766], [4.595, 2.639, 9.781], [-1.592, 6.182, 10.379], [-3.093, 3.538, 10.415], [0.047, 3.505, 10.43], [3.083, 3.595, 10.447], [-4.619, 6.172, 10.439], [1.473, 4.467, 11.834], [0.084, 1.555, 12.139], [-3.352, 4.919, 12.382], [-1.314, 6.58, 12.435], [-1.923, 2.854, 14.096], [2.96, 2.48, 14.367], [-4.929, 5.784, 14.434], [-0.256, 5.141, 14.494], [1.725, 4.282, 16.169], [-1.395, 6.912, 16.224], [-0.013, 2.097, 16.181], [-3.064, 4.71, 16.217], [-0.119, 5.246, 18.09], [2.936, 2.594, 18.09], [-1.796, 3.072, 18.083], [-4.882, 5.719, 18.113], [1.706, 4.278, 19.944], [-1.398, 6.921, 19.943], [0.005, 2.103, 19.942], [-3.025, 4.712, 19.962]]}}, {"contact_face": "(111)", "contact_strains_percent": [3.1, -3.3], "area_angstrom2": 57.4, "formula": "C63Ge16Sc20Si65", "electron_barrier_eV": 1.8, "hole_barrier_eV": 1.33, "interface_energy_J_per_m2": 1.62, "rough_electron_barrier_at_the_opposite_face_eV": 1.18, "k_mesh": [6, 4, 1], "largest_force_eV_per_angstrom": 0.104, "relaxation_settled": true, "thickest_mixed_layer_angstrom": 0.1, "contact_atoms": 36, "contact_atoms_over_3.6_angstrom_from_the_semiconductors": 20, "structure_from_the_learned_potential": {"lattice_angstrom": [[4.614, 2.664, 0.0], [-7.689, 7.991, 0.0], [-0.635, 3.431, 35.893]], "species": ["Sc", "Sc", "Ge", "Ge", "Sc", "Sc", "Ge", "Ge", "Sc", "Si", "Sc", "Si", "Si", "Si", "Si", "Si", "Si", "Si", "Si", "C", "C", "C", "C", "C", "C", "C", "Si", "Si", "Si", "Si", "Si", "Si", "Si", "C", "C", "C", "C", "C", "C", "C", "Si", "Si", "Si", "Si", "Si", "Si", "Si", "C", "C", "C", "C", "C", "C", "C", "Si", "Si", "Si", "Si", "Si", "Si", "Si", "C", "C", "C", "C", "C", "C", "C", "Si", "Si", "Si", "Si", "Si", "Si", "Si", "C", "C", "C", "C", "C", "C", "C", "Si", "Si", "Si", "Si", "Si", "Si", "Si", "C", "C", "C", "C", "C", "C", "C", "Si", "Si", "Si", "Si", "Si", "Si", "Si", "C", "C", "C", "C", "C", "C", "C", "Si", "Si", "Si", "Si", "Si", "Si", "Si", "C", "C", "C", "C", "C", "C", "C", "Si", "Si", "Si", "Si", "Si", "Si", "Si", "C", "C", "C", "C", "C", "C", "C", "Sc", "Sc", "Sc", "Sc", "Ge", "Ge", "Ge", "Ge", "Sc", "Sc", "Sc", "Sc", "Ge", "Ge", "Ge", "Ge", "Sc", "Sc", "Sc", "Sc", "Ge", "Ge", "Ge", "Ge", "Sc", "Sc"], "cartesian_positions_angstrom": [[-2.134, 8.649, -15.288], [1.754, 4.626, -15.24], [-4.709, 7.747, -15.182], [-0.82, 3.753, -15.142], [-0.571, 6.17, -13.269], [2.937, 1.895, -13.06], [-2.691, 4.584, -12.945], [-6.889, 8.174, -12.802], [-4.401, 6.648, -12.67], [-2.266, 8.269, -12.66], [-0.129, 3.116, -12.568], [1.952, 4.789, -12.495], [0.027, 5.302, -10.478], [-3.051, 5.293, -10.454], [-1.568, 8.019, -10.411], [1.592, 2.62, -10.415], [-4.586, 8.114, -10.378], [0.036, 0.027, -10.36], [-1.637, 2.587, -10.313], [-4.594, 6.254, -9.895], [-0.026, 3.507, -9.876], [-1.523, 6.213, -9.835], [-3.113, 3.55, -9.738], [1.555, 0.902, -9.693], [-3.049, 8.921, -9.697], [3.079, 3.515, -9.701], [-1.534, 6.218, -7.911], [-4.606, 6.235, -7.919], [-0.009, 3.539, -7.91], [-3.091, 3.558, -7.863], [-3.064, 8.895, -7.833], [-6.146, 8.885, -7.827], [3.077, 3.537, -7.829], [-3.069, 7.099, -7.277], [-1.536, 4.442, -7.283], [-0.011, 7.123, -7.281], [1.52, 4.435, -7.268], [-6.132, 7.105, -7.241], [-0.004, 1.783, -7.242], [-4.608, 9.765, -7.21], [-0.002, 1.783, -5.344], [-6.141, 7.102, -5.344], [-4.611, 9.767, -5.329], [-0.005, 7.112, -5.367], [-3.073, 7.098, -5.363], [1.528, 4.439, -5.357], [-1.536, 4.442, -5.367], [1.536, 0.888, -4.718], [-4.607, 6.214, -4.723], [-3.069, 8.873, -4.723], [-3.078, 3.556, -4.738], [-1.535, 6.215, -4.733], [3.071, 3.558, -4.721], [-0.005, 3.556, -4.723], [1.538, 0.888, -2.832], [-4.614, 6.215, -2.832], [-3.076, 8.879, -2.832], [-3.076, 3.552, -2.832], [-1.538, 6.215, -2.832], [3.076, 3.552, -2.832], [0.0, 3.552, -2.832], [-4.614, 7.991, -2.209], [-3.076, 5.327, -2.209], [-1.538, 7.991, -2.209], [-1.538, 2.664, -2.209], [0.0, 5.327, -2.209], [0.0, 0.0, -2.209], [1.538, 2.664, -2.209], [-4.614, 7.991, -0.315], [-3.076, 5.327, -0.315], [-1.538, 7.991, -0.315], [-1.538, 2.664, -0.315], [0.0, 5.327, -0.315], [0.0, 0.0, -0.315], [1.538, 2.664, -0.315], [1.538, 0.888, 0.315], [-4.614, 6.215, 0.315], [-3.076, 8.879, 0.315], [-3.076, 3.552, 0.315], [-1.538, 6.215, 0.315], [3.076, 3.552, 0.315], [0.0, 3.552, 0.315], [1.538, 0.888, 2.203], [-4.614, 6.215, 2.203], [-3.076, 8.879, 2.203], [-3.076, 3.552, 2.203], [-1.538, 6.215, 2.203], [3.076, 3.552, 2.203], [0.0, 3.552, 2.203], [0.0, 1.776, 2.826], [-6.152, 7.103, 2.826], [-4.614, 9.767, 2.826], [0.0, 7.103, 2.826], [-3.076, 7.103, 2.826], [1.538, 4.44, 2.826], [-1.538, 4.44, 2.826], [0.0, 1.774, 4.73], [-6.157, 7.108, 4.722], [-4.615, 9.768, 4.73], [0.002, 7.104, 4.717], [-3.075, 7.106, 4.72], [1.536, 4.432, 4.722], [-1.534, 4.434, 4.723], [1.539, 0.89, 5.367], [-4.62, 6.222, 5.337], [-3.079, 8.881, 5.361], [-3.075, 3.541, 5.342], [-1.534, 6.213, 5.341], [3.073, 3.553, 5.365], [0.003, 3.545, 5.366], [-4.636, 6.228, 7.217], [-3.084, 3.526, 7.223], [-1.532, 6.208, 7.223], [3.077, 3.562, 7.259], [-6.141, 8.882, 7.267], [-3.08, 8.878, 7.257], [0.011, 3.542, 7.266], [-3.1, 5.314, 7.765], [-1.535, 7.982, 7.838], [-0.003, 0.016, 7.866], [-0.002, 5.311, 7.866], [-1.537, 2.676, 7.892], [1.56, 2.659, 7.903], [-4.612, 7.986, 7.895], [-3.143, 5.292, 9.602], [-1.547, 7.917, 9.748], [-3.086, 10.649, 9.762], [-0.061, 5.32, 9.791], [-1.548, 2.748, 9.81], [1.617, 2.673, 9.824], [-4.555, 8.009, 9.834], [-1.637, 6.149, 10.314], [-3.011, 8.9, 10.37], [-3.152, 3.593, 10.416], [-4.618, 6.181, 10.423], [0.083, 3.547, 10.463], [3.095, 3.632, 10.493], [-6.148, 8.847, 10.481], [0.024, 1.75, 11.964], [-6.13, 6.936, 11.952], [-2.92, 5.596, 12.08], [1.371, 4.87, 12.242], [-1.147, 3.894, 13.113], [-3.146, 7.945, 13.381], [-6.855, 8.376, 14.393], [-3.118, 4.175, 14.629], [2.958, 1.961, 14.714], [-1.076, 6.036, 14.856], [-0.537, 2.552, 15.379], [-4.438, 6.593, 15.365], [-2.346, 8.394, 15.654], [1.498, 4.372, 15.424], [-4.19, 8.952, 17.315], [-0.303, 4.911, 17.318], [-2.876, 4.034, 17.458], [-6.736, 8.076, 17.307], [2.192, 3.349, 17.986], [-1.635, 7.301, 18.047], [-4.201, 6.426, 18.136], [-0.365, 2.441, 18.126], [-5.991, 7.035, 19.882], [-2.19, 3.009, 19.997], [-0.122, 4.758, 20.213], [-3.939, 8.805, 20.129]]}, "structure_relaxed_in_r2scan": {"lattice_angstrom": [[4.614, 2.664, 0.0], [-7.689, 7.991, 0.0], [-0.643, 3.397, 35.897]], "species": ["Sc", "Sc", "Ge", "Ge", "Sc", "Sc", "Ge", "Ge", "Sc", "Si", "Sc", "Si", "Si", "Si", "Si", "Si", "Si", "Si", "Si", "C", "C", "C", "C", "C", "C", "C", "Si", "Si", "Si", "Si", "Si", "Si", "Si", "C", "C", "C", "C", "C", "C", "C", "Si", "Si", "Si", "Si", "Si", "Si", "Si", "C", "C", "C", "C", "C", "C", "C", "Si", "Si", "Si", "Si", "Si", "Si", "Si", "C", "C", "C", "C", "C", "C", "C", "Si", "Si", "Si", "Si", "Si", "Si", "Si", "C", "C", "C", "C", "C", "C", "C", "Si", "Si", "Si", "Si", "Si", "Si", "Si", "C", "C", "C", "C", "C", "C", "C", "Si", "Si", "Si", "Si", "Si", "Si", "Si", "C", "C", "C", "C", "C", "C", "C", "Si", "Si", "Si", "Si", "Si", "Si", "Si", "C", "C", "C", "C", "C", "C", "C", "Si", "Si", "Si", "Si", "Si", "Si", "Si", "C", "C", "C", "C", "C", "C", "C", "Sc", "Sc", "Sc", "Sc", "Ge", "Ge", "Ge", "Ge", "Sc", "Sc", "Sc", "Sc", "Ge", "Ge", "Ge", "Ge", "Sc", "Sc", "Sc", "Sc", "Ge", "Ge", "Ge", "Ge", "Sc", "Sc"], "cartesian_positions_angstrom": [[-2.147, 8.634, -15.288], [1.738, 4.627, -15.211], [-4.722, 7.737, -15.151], [-0.844, 3.792, -15.094], [-0.538, 6.175, -13.308], [2.954, 1.896, -13.026], [-2.654, 4.554, -12.99], [-6.844, 8.14, -12.832], [-4.359, 6.657, -12.65], [-2.223, 8.255, -12.666], [-0.078, 3.101, -12.566], [2.008, 4.782, -12.549], [0.003, 5.317, -10.493], [-3.06, 5.29, -10.436], [-1.584, 8.016, -10.404], [1.599, 2.61, -10.424], [-4.607, 8.137, -10.423], [0.019, 0.016, -10.356], [-1.641, 2.58, -10.318], [-4.604, 6.254, -9.886], [-0.03, 3.51, -9.88], [-1.54, 6.213, -9.816], [-3.113, 3.546, -9.738], [1.533, 0.892, -9.683], [-3.062, 8.918, -9.685], [3.077, 3.52, -9.685], [-1.536, 6.216, -7.908], [-4.608, 6.236, -7.921], [-0.011, 3.536, -7.916], [-3.093, 3.555, -7.868], [-3.068, 8.894, -7.833], [-6.15, 8.883, -7.83], [3.075, 3.536, -7.827], [-3.072, 7.1, -7.266], [-1.537, 4.438, -7.278], [-0.01, 7.121, -7.274], [1.517, 4.434, -7.262], [-6.134, 7.104, -7.233], [-0.006, 1.784, -7.234], [-4.612, 9.764, -7.204], [-0.002, 1.782, -5.344], [-6.142, 7.101, -5.345], [-4.613, 9.766, -5.331], [-0.006, 7.112, -5.366], [-3.076, 7.098, -5.361], [1.526, 4.437, -5.357], [-1.536, 4.44, -5.367], [1.534, 0.887, -4.715], [-4.609, 6.214, -4.72], [-3.071, 8.875, -4.721], [-3.079, 3.555, -4.738], [-1.538, 6.215, -4.732], [3.071, 3.556, -4.72], [-0.006, 3.554, -4.72], [1.538, 0.888, -2.832], [-4.614, 6.215, -2.832], [-3.076, 8.879, -2.832], [-3.076, 3.552, -2.832], [-1.538, 6.215, -2.832], [3.076, 3.552, -2.832], [0.0, 3.552, -2.832], [-4.614, 7.991, -2.209], [-3.076, 5.327, -2.209], [-1.538, 7.991, -2.209], [-1.538, 2.664, -2.209], [0.0, 5.327, -2.209], [0.0, 0.0, -2.209], [1.538, 2.664, -2.209], [-4.614, 7.991, -0.315], [-3.076, 5.327, -0.315], [-1.538, 7.991, -0.315], [-1.538, 2.664, -0.315], [0.0, 5.327, -0.315], [0.0, 0.0, -0.315], [1.538, 2.664, -0.315], [1.538, 0.888, 0.315], [-4.614, 6.215, 0.315], [-3.076, 8.879, 0.315], [-3.076, 3.552, 0.315], [-1.538, 6.215, 0.315], [3.076, 3.552, 0.315], [0.0, 3.552, 0.315], [1.538, 0.888, 2.203], [-4.614, 6.215, 2.203], [-3.076, 8.879, 2.203], [-3.076, 3.552, 2.203], [-1.538, 6.215, 2.203], [3.076, 3.552, 2.203], [0.0, 3.552, 2.203], [0.0, 1.776, 2.826], [-6.152, 7.103, 2.826], [-4.614, 9.767, 2.826], [0.0, 7.103, 2.826], [-3.076, 7.103, 2.826], [1.538, 4.44, 2.826], [-1.538, 4.44, 2.826], [-0.001, 1.776, 4.73], [-6.156, 7.108, 4.723], [-4.616, 9.768, 4.729], [-0.001, 7.106, 4.718], [-3.077, 7.109, 4.721], [1.536, 4.435, 4.721], [-1.535, 4.436, 4.724], [1.537, 0.891, 5.362], [-4.618, 6.224, 5.334], [-3.079, 8.884, 5.358], [-3.076, 3.544, 5.339], [-1.536, 6.215, 5.337], [3.072, 3.555, 5.359], [0.003, 3.547, 5.363], [-4.635, 6.23, 7.217], [-3.087, 3.535, 7.223], [-1.534, 6.215, 7.222], [3.075, 3.564, 7.255], [-6.142, 8.884, 7.264], [-3.081, 8.882, 7.259], [0.009, 3.55, 7.264], [-3.101, 5.321, 7.767], [-1.534, 7.99, 7.834], [-0.006, 0.023, 7.862], [-0.004, 5.319, 7.863], [-1.539, 2.679, 7.886], [1.556, 2.662, 7.898], [-4.616, 7.99, 7.894], [-3.133, 5.309, 9.602], [-1.552, 7.928, 9.739], [-3.088, 10.646, 9.753], [-0.066, 5.344, 9.782], [-1.556, 2.742, 9.802], [1.601, 2.678, 9.814], [-4.561, 8.009, 9.831], [-1.634, 6.166, 10.307], [-3.024, 8.908, 10.356], [-3.146, 3.602, 10.41], [-4.615, 6.185, 10.427], [0.068, 3.554, 10.452], [3.08, 3.625, 10.496], [-6.157, 8.856, 10.482], [0.012, 1.745, 11.927], [-6.154, 6.926, 11.93], [-2.927, 5.59, 12.072], [1.362, 4.866, 12.206], [-1.141, 3.9, 13.097], [-3.123, 7.903, 13.415], [-6.843, 8.449, 14.38], [-3.106, 4.162, 14.637], [3.007, 1.952, 14.729], [-1.055, 5.993, 14.892], [-0.528, 2.585, 15.382], [-4.441, 6.598, 15.414], [-2.313, 8.345, 15.678], [1.512, 4.373, 15.409], [-4.174, 8.97, 17.322], [-0.292, 4.901, 17.357], [-2.866, 4.018, 17.473], [-6.723, 8.082, 17.288], [2.193, 3.361, 17.992], [-1.642, 7.271, 18.069], [-4.205, 6.398, 18.156], [-0.351, 2.422, 18.129], [-5.986, 7.021, 19.88], [-2.202, 2.972, 20.037], [-0.119, 4.718, 20.233], [-3.927, 8.77, 20.121]]}}, {"contact_face": "(111)", "contact_strains_percent": [1.9, -2.2], "area_angstrom2": 57.4, "formula": "C63Ge17Sc20Si65", "electron_barrier_eV": 1.89, "hole_barrier_eV": 1.25, "interface_energy_J_per_m2": 1.79, "rough_electron_barrier_at_the_opposite_face_eV": 1.14, "k_mesh": [6, 4, 1], "largest_force_eV_per_angstrom": 0.081, "relaxation_settled": true, "thickest_mixed_layer_angstrom": 0.1, "contact_atoms": 37, "contact_atoms_over_3.6_angstrom_from_the_semiconductors": 22, "structure_from_the_learned_potential": {"lattice_angstrom": [[4.614, 2.664, 0.0], [-7.689, 7.991, 0.0], [-4.055, 1.489, 35.996]], "species": ["Sc", "Sc", "Ge", "Ge", "Ge", "Sc", "Ge", "Sc", "Si", "Sc", "Sc", "Si", "Si", "Si", "Si", "Si", "Si", "Si", "Si", "C", "C", "C", "C", "C", "C", "C", "Si", "Si", "Si", "Si", "Si", "Si", "Si", "C", "C", "C", "C", "C", "C", "C", "Si", "Si", "Si", "Si", "Si", "Si", "Si", "C", "C", "C", "C", "C", "C", "C", "Si", "Si", "Si", "Si", "Si", "Si", "Si", "C", "C", "C", "C", "C", "C", "C", "Si", "Si", "Si", "Si", "Si", "Si", "Si", "C", "C", "C", "C", "C", "C", "C", "Si", "Si", "Si", "Si", "Si", "Si", "Si", "C", "C", "C", "C", "C", "C", "C", "Si", "Si", "Si", "Si", "Si", "Si", "Si", "C", "C", "C", "C", "C", "C", "C", "Si", "Si", "Si", "Si", "Si", "Si", "Si", "C", "C", "C", "C", "C", "C", "C", "Si", "Si", "Si", "Si", "Si", "Si", "Si", "C", "C", "C", "C", "C", "C", "C", "Sc", "Ge", "Sc", "Sc", "Ge", "Sc", "Ge", "Ge", "Sc", "Ge", "Sc", "Sc", "Sc", "Ge", "Ge", "Ge", "Ge", "Sc", "Sc", "Sc", "Sc", "Ge", "Ge", "Ge", "Ge", "Sc", "Sc"], "cartesian_positions_angstrom": [[0.756, 3.046, -15.314], [-5.441, 5.674, -15.265], [-6.708, 8.183, -15.199], [-0.434, 5.571, -15.185], [-3.09, 9.281, -13.349], [-1.094, 1.256, -13.137], [-1.184, 4.126, -13.116], [-2.809, 6.503, -13.135], [1.027, 3.149, -12.666], [-5.74, 8.608, -12.671], [0.877, 6.071, -12.679], [-5.494, 5.776, -12.564], [-1.559, 2.675, -10.466], [-3.066, 10.66, -10.464], [1.509, 2.707, -10.404], [-3.122, 5.359, -10.425], [-4.507, 7.937, -10.377], [-1.485, 8.019, -10.341], [-0.072, 5.298, -10.33], [-6.113, 8.881, -9.868], [-3.107, 3.553, -9.829], [3.078, 3.563, -9.815], [-1.575, 6.226, -9.748], [-3.033, 8.911, -9.762], [-0.044, 3.534, -9.739], [-4.585, 6.219, -9.656], [-6.135, 8.876, -7.91], [3.08, 3.555, -7.896], [-3.088, 3.551, -7.894], [-0.015, 3.545, -7.862], [-3.061, 8.893, -7.864], [-1.552, 6.22, -7.853], [-4.603, 6.219, -7.813], [3.076, 1.782, -7.277], [0.008, 1.763, -7.275], [1.538, 4.438, -7.276], [-1.554, 4.438, -7.257], [-6.148, 7.121, -7.245], [-0.001, 7.094, -7.241], [-3.07, 7.123, -7.225], [0.004, 1.771, -5.363], [-6.152, 7.113, -5.347], [-4.616, 9.771, -5.363], [0.001, 7.097, -5.346], [-3.072, 7.111, -5.338], [1.539, 4.441, -5.364], [-1.544, 4.438, -5.354], [1.54, 0.894, -4.724], [-4.614, 6.216, -4.723], [-3.077, 8.888, -4.722], [-3.075, 3.548, -4.722], [-1.538, 6.213, -4.719], [3.076, 3.553, -4.733], [0.0, 3.55, -4.734], [1.538, 0.888, -2.832], [-4.614, 6.215, -2.832], [-3.076, 8.879, -2.832], [-3.076, 3.552, -2.832], [-1.538, 6.215, -2.832], [3.076, 3.552, -2.832], [0.0, 3.552, -2.832], [-4.614, 7.991, -2.209], [-3.076, 5.327, -2.209], [-1.538, 7.991, -2.209], [-1.538, 2.664, -2.209], [0.0, 5.327, -2.209], [0.0, 0.0, -2.209], [1.538, 2.664, -2.209], [-4.614, 7.991, -0.315], [-3.076, 5.327, -0.315], [-1.538, 7.991, -0.315], [-1.538, 2.664, -0.315], [0.0, 5.327, -0.315], [0.0, 0.0, -0.315], [1.538, 2.664, -0.315], [1.538, 0.888, 0.315], [-4.614, 6.215, 0.315], [-3.076, 8.879, 0.315], [-3.076, 3.552, 0.315], [-1.538, 6.215, 0.315], [3.076, 3.552, 0.315], [0.0, 3.552, 0.315], [1.538, 0.888, 2.203], [-4.614, 6.215, 2.203], [-3.076, 8.879, 2.203], [-3.076, 3.552, 2.203], [-1.538, 6.215, 2.203], [3.076, 3.552, 2.203], [0.0, 3.552, 2.203], [0.0, 1.776, 2.826], [-6.152, 7.103, 2.826], [-4.614, 9.767, 2.826], [0.0, 7.103, 2.826], [-3.076, 7.103, 2.826], [1.538, 4.44, 2.826], [-1.538, 4.44, 2.826], [0.002, 1.773, 4.726], [-6.154, 7.103, 4.726], [-4.616, 9.765, 4.728], [0.001, 7.103, 4.722], [-3.077, 7.105, 4.725], [1.541, 4.439, 4.724], [-1.538, 4.438, 4.722], [1.538, 0.882, 5.365], [-4.618, 6.216, 5.352], [-3.078, 8.88, 5.362], [-3.077, 3.552, 5.35], [-1.539, 6.218, 5.346], [3.079, 3.547, 5.355], [0.002, 3.551, 5.344], [-1.54, 6.214, 7.234], [-4.618, 6.216, 7.241], [-0.002, 3.548, 7.234], [-3.078, 8.882, 7.259], [3.08, 3.548, 7.251], [-3.081, 3.546, 7.246], [-6.146, 8.872, 7.267], [-1.535, 2.659, 7.84], [1.539, 2.659, 7.854], [-0.014, 5.322, 7.848], [-3.083, 5.337, 7.841], [-1.544, 7.992, 7.87], [-4.598, 7.978, 7.883], [-7.688, 7.988, 7.902], [1.495, 2.666, 9.757], [-1.549, 7.97, 9.774], [-1.531, 2.711, 9.744], [-3.108, 5.336, 9.737], [0.003, 5.302, 9.766], [-4.569, 7.933, 9.802], [-7.63, 8.01, 9.824], [-3.085, 3.558, 10.28], [3.054, 3.561, 10.361], [-1.552, 6.197, 10.363], [-6.078, 8.877, 10.391], [-0.002, 3.55, 10.391], [-4.636, 6.162, 10.473], [-3.059, 8.89, 10.503], [-4.721, 9.586, 12.064], [2.715, 4.262, 12.236], [-1.528, 9.106, 12.321], [-3.395, 4.243, 12.303], [-1.478, 6.225, 12.528], [-0.013, 3.679, 12.674], [0.367, 0.84, 13.06], [-3.569, 9.766, 14.688], [-3.248, 7.0, 14.767], [-2.095, 4.481, 14.756], [2.839, 4.362, 14.897], [-0.034, 6.481, 15.376], [1.561, 1.156, 15.467], [0.281, 3.709, 15.524], [-5.822, 6.358, 15.433], [-0.639, 2.123, 17.359], [-2.175, 7.479, 17.341], [-3.377, 9.995, 17.505], [-1.854, 4.682, 17.478], [1.391, 4.179, 18.04], [-4.748, 6.855, 18.04], [1.739, 1.39, 18.211], [0.189, 6.729, 18.161], [-6.925, 7.825, 20.059], [-0.752, 5.19, 20.009], [-1.928, 7.743, 20.176], [-0.505, 2.359, 20.088]]}, "structure_relaxed_in_r2scan": {"lattice_angstrom": [[4.614, 2.664, 0.0], [-7.689, 7.991, 0.0], [-4.064, 1.524, 35.969]], "species": ["Sc", "Sc", "Ge", "Ge", "Ge", "Sc", "Ge", "Sc", "Si", "Sc", "Sc", "Si", "Si", "Si", "Si", "Si", "Si", "Si", "Si", "C", "C", "C", "C", "C", "C", "C", "Si", "Si", "Si", "Si", "Si", "Si", "Si", "C", "C", "C", "C", "C", "C", "C", "Si", "Si", "Si", "Si", "Si", "Si", "Si", "C", "C", "C", "C", "C", "C", "C", "Si", "Si", "Si", "Si", "Si", "Si", "Si", "C", "C", "C", "C", "C", "C", "C", "Si", "Si", "Si", "Si", "Si", "Si", "Si", "C", "C", "C", "C", "C", "C", "C", "Si", "Si", "Si", "Si", "Si", "Si", "Si", "C", "C", "C", "C", "C", "C", "C", "Si", "Si", "Si", "Si", "Si", "Si", "Si", "C", "C", "C", "C", "C", "C", "C", "Si", "Si", "Si", "Si", "Si", "Si", "Si", "C", "C", "C", "C", "C", "C", "C", "Si", "Si", "Si", "Si", "Si", "Si", "Si", "C", "C", "C", "C", "C", "C", "C", "Sc", "Ge", "Sc", "Sc", "Ge", "Sc", "Ge", "Ge", "Sc", "Ge", "Sc", "Sc", "Sc", "Ge", "Ge", "Ge", "Ge", "Sc", "Sc", "Sc", "Sc", "Ge", "Ge", "Ge", "Ge", "Sc", "Sc"], "cartesian_positions_angstrom": [[0.751, 3.021, -15.296], [-5.451, 5.666, -15.246], [-6.707, 8.167, -15.159], [-0.43, 5.578, -15.174], [-3.124, 9.285, -13.294], [-1.095, 1.275, -13.171], [-1.204, 4.108, -13.208], [-2.81, 6.497, -13.14], [1.022, 3.211, -12.668], [-5.782, 8.648, -12.612], [0.85, 6.099, -12.676], [-5.522, 5.81, -12.571], [-1.549, 2.645, -10.46], [-3.086, 10.666, -10.466], [1.511, 2.7, -10.396], [-3.111, 5.361, -10.436], [-4.49, 7.921, -10.397], [-1.481, 8.025, -10.334], [-0.067, 5.295, -10.339], [-6.112, 8.872, -9.88], [-3.089, 3.546, -9.832], [3.066, 3.547, -9.783], [-1.561, 6.228, -9.745], [-3.033, 8.909, -9.761], [-0.044, 3.53, -9.737], [-4.582, 6.211, -9.648], [-6.133, 8.87, -7.917], [3.077, 3.548, -7.886], [-3.084, 3.548, -7.899], [-0.018, 3.543, -7.864], [-3.06, 8.893, -7.871], [-1.549, 6.219, -7.856], [-4.596, 6.216, -7.813], [3.078, 1.775, -7.268], [0.01, 1.761, -7.273], [1.534, 4.437, -7.27], [-1.552, 4.436, -7.253], [-6.143, 7.117, -7.242], [0.003, 7.091, -7.239], [-3.065, 7.121, -7.222], [0.005, 1.769, -5.364], [-6.15, 7.112, -5.349], [-4.615, 9.767, -5.361], [0.003, 7.096, -5.346], [-3.069, 7.112, -5.339], [1.538, 4.44, -5.362], [-1.544, 4.437, -5.353], [1.54, 0.892, -4.723], [-4.612, 6.215, -4.724], [-3.075, 8.887, -4.722], [-3.075, 3.547, -4.722], [-1.537, 6.213, -4.719], [3.077, 3.552, -4.734], [-0.0, 3.548, -4.735], [1.538, 0.888, -2.832], [-4.614, 6.215, -2.832], [-3.076, 8.879, -2.832], [-3.076, 3.552, -2.832], [-1.538, 6.215, -2.832], [3.076, 3.552, -2.832], [0.0, 3.552, -2.832], [-4.614, 7.991, -2.209], [-3.076, 5.327, -2.209], [-1.538, 7.991, -2.209], [-1.538, 2.664, -2.209], [0.0, 5.327, -2.209], [0.0, 0.0, -2.209], [1.538, 2.664, -2.209], [-4.614, 7.991, -0.315], [-3.076, 5.327, -0.315], [-1.538, 7.991, -0.315], [-1.538, 2.664, -0.315], [0.0, 5.327, -0.315], [0.0, 0.0, -0.315], [1.538, 2.664, -0.315], [1.538, 0.888, 0.315], [-4.614, 6.215, 0.315], [-3.076, 8.879, 0.315], [-3.076, 3.552, 0.315], [-1.538, 6.215, 0.315], [3.076, 3.552, 0.315], [0.0, 3.552, 0.315], [1.538, 0.888, 2.203], [-4.614, 6.215, 2.203], [-3.076, 8.879, 2.203], [-3.076, 3.552, 2.203], [-1.538, 6.215, 2.203], [3.076, 3.552, 2.203], [0.0, 3.552, 2.203], [0.0, 1.776, 2.826], [-6.152, 7.103, 2.826], [-4.614, 9.767, 2.826], [0.0, 7.103, 2.826], [-3.076, 7.103, 2.826], [1.538, 4.44, 2.826], [-1.538, 4.44, 2.826], [0.004, 1.77, 4.726], [-6.154, 7.1, 4.727], [-4.614, 9.762, 4.729], [0.0, 7.099, 4.722], [-3.077, 7.102, 4.727], [1.542, 4.436, 4.723], [-1.536, 4.436, 4.723], [1.54, 0.878, 5.365], [-4.617, 6.211, 5.352], [-3.076, 8.877, 5.362], [-3.076, 3.549, 5.348], [-1.539, 6.215, 5.348], [3.081, 3.544, 5.352], [0.004, 3.548, 5.341], [-1.535, 6.209, 7.237], [-4.612, 6.212, 7.243], [0.0, 3.545, 7.229], [-3.074, 8.874, 7.26], [3.08, 3.545, 7.246], [-3.08, 3.538, 7.242], [-6.143, 8.867, 7.267], [-1.532, 2.654, 7.836], [1.541, 2.654, 7.852], [-0.011, 5.317, 7.85], [-3.078, 5.329, 7.844], [-1.538, 7.987, 7.876], [-4.593, 7.973, 7.889], [-7.688, 7.983, 7.896], [1.496, 2.664, 9.749], [-1.539, 7.95, 9.776], [-1.527, 2.696, 9.73], [-3.106, 5.316, 9.731], [0.002, 5.287, 9.766], [-4.57, 7.918, 9.805], [-7.634, 8.006, 9.812], [-3.082, 3.534, 10.285], [3.056, 3.552, 10.367], [-1.556, 6.178, 10.377], [-6.084, 8.864, 10.385], [-0.002, 3.534, 10.387], [-4.626, 6.151, 10.486], [-3.059, 8.883, 10.504], [-4.718, 9.63, 12.003], [2.715, 4.334, 12.219], [-1.535, 9.138, 12.259], [-3.378, 4.313, 12.283], [-1.44, 6.276, 12.538], [0.008, 3.678, 12.676], [0.364, 0.834, 13.068], [-3.575, 9.786, 14.69], [-3.229, 7.027, 14.782], [-2.158, 4.483, 14.764], [2.829, 4.398, 14.858], [-0.069, 6.483, 15.365], [1.56, 1.192, 15.459], [0.303, 3.734, 15.507], [-5.82, 6.391, 15.403], [-0.65, 2.13, 17.348], [-2.196, 7.485, 17.34], [-3.38, 10.001, 17.498], [-1.859, 4.702, 17.46], [1.378, 4.188, 18.036], [-4.765, 6.86, 18.022], [1.719, 1.406, 18.198], [0.18, 6.745, 18.153], [-6.938, 7.825, 20.053], [-0.767, 5.186, 19.978], [-1.935, 7.746, 20.132], [-0.502, 2.366, 20.092]]}}, {"contact_face": "(001)", "contact_strains_percent": [5.7, 2.2], "area_angstrom2": 65.5, "formula": "C72Ge19Sc22Si73", "electron_barrier_eV": 1.31, "hole_barrier_eV": 1.83, "interface_energy_J_per_m2": 1.79, "rough_electron_barrier_at_the_opposite_face_eV": 1.39, "k_mesh": [4, 4, 1], "largest_force_eV_per_angstrom": 0.111, "relaxation_settled": true, "thickest_mixed_layer_angstrom": 0.0, "contact_atoms": 41, "contact_atoms_over_3.6_angstrom_from_the_semiconductors": 26, "structure_from_the_learned_potential": {"lattice_angstrom": [[6.152, 5.327, 0.0], [-6.152, 5.327, 0.0], [4.681, 1.049, 36.13]], "species": ["Sc", "Sc", "Sc", "Ge", "Ge", "Ge", "Sc", "Ge", "Sc", "Ge", "Ge", "Sc", "Si", "Si", "Si", "Si", "Si", "Si", "Si", "Si", "Si", "C", "C", "C", "C", "C", "C", "C", "C", "Si", "Si", "Si", "Si", "Si", "Si", "Si", "Si", "C", "C", "C", "C", "C", "C", "C", "C", "Si", "Si", "Si", "Si", "Si", "Si", "Si", "Si", "C", "C", "C", "C", "C", "C", "C", "C", "Si", "Si", "Si", "Si", "Si", "Si", "Si", "Si", "C", "C", "C", "C", "C", "C", "C", "C", "Si", "Si", "Si", "Si", "Si", "Si", "Si", "Si", "C", "C", "C", "C", "C", "C", "C", "C", "Si", "Si", "Si", "Si", "Si", "Si", "Si", "Si", "C", "C", "C", "C", "C", "C", "C", "C", "Si", "Si", "Si", "Si", "Si", "Si", "Si", "Si", "C", "C", "C", "C", "C", "C", "C", "C", "Si", "Si", "Si", "Si", "Si", "Si", "Si", "Si", "C", "C", "C", "C", "C", "C", "C", "C", "Si", "Si", "Si", "Si", "Si", "Si", "Si", "Si", "C", "C", "C", "C", "C", "C", "C", "C", "Sc", "Sc", "Sc", "Sc", "Sc", "Ge", "Ge", "Ge", "Ge", "Sc", "Sc", "Sc", "Sc", "Sc", "Ge", "Ge", "Ge", "Ge", "Ge", "Ge", "Sc", "Sc", "Sc", "Sc", "Sc", "Sc", "Ge", "Ge", "Ge"], "cartesian_positions_angstrom": [[-1.604, 8.945, -14.869], [-3.547, 3.637, -14.789], [0.356, 3.631, -14.785], [0.408, 6.552, -14.71], [4.516, 6.508, -14.741], [-3.598, 6.56, -14.698], [0.495, 0.586, -13.006], [-1.599, 2.938, -12.854], [2.368, 5.947, -12.905], [0.839, 8.397, -12.822], [2.128, 3.063, -12.809], [-1.566, 6.238, -12.69], [4.54, 3.994, -12.262], [0.027, 5.319, -10.519], [-3.104, 5.325, -10.51], [-1.542, 2.64, -10.436], [1.491, 8.01, -10.397], [1.583, 2.671, -10.384], [-0.041, 10.622, -10.362], [3.14, 5.275, -10.338], [-1.539, 8.079, -10.264], [-1.534, 6.235, -9.871], [1.551, 6.213, -9.842], [0.008, 3.554, -9.831], [-4.616, 6.215, -9.806], [-3.088, 3.556, -9.827], [4.619, 6.224, -9.718], [0.018, 8.885, -9.653], [3.055, 3.548, -9.635], [-1.538, 6.211, -7.919], [0.005, 3.554, -7.908], [-3.083, 3.554, -7.907], [1.541, 6.216, -7.898], [-4.613, 6.216, -7.887], [4.617, 6.223, -7.843], [0.009, 8.883, -7.806], [3.068, 3.552, -7.794], [-1.539, 4.44, -7.299], [-0.003, 7.088, -7.265], [3.067, 7.112, -7.263], [-3.069, 7.087, -7.254], [0.009, 1.787, -7.258], [1.522, 4.452, -7.25], [-4.6, 4.45, -7.246], [4.614, 4.449, -7.216], [0.004, 1.783, -5.354], [1.529, 4.447, -5.35], [-4.606, 4.446, -5.349], [-3.073, 7.095, -5.351], [4.614, 4.446, -5.332], [3.071, 7.11, -5.356], [-1.538, 4.442, -5.373], [-0.001, 7.095, -5.356], [-4.614, 6.218, -4.72], [3.07, 3.551, -4.725], [-3.071, 3.556, -4.728], [-1.537, 6.211, -4.726], [0.004, 8.877, -4.725], [4.613, 6.224, -4.723], [-0.004, 3.556, -4.727], [1.538, 6.219, -4.722], [-4.614, 6.215, -2.832], [3.076, 3.552, -2.832], [-3.076, 3.552, -2.832], [-1.538, 6.215, -2.832], [0.0, 8.879, -2.832], [4.614, 6.215, -2.832], [0.0, 3.552, -2.832], [1.538, 6.215, -2.832], [-3.076, 5.327, -2.209], [-1.538, 7.991, -2.209], [-1.538, 2.664, -2.209], [0.0, 5.327, -2.209], [1.538, 7.991, -2.209], [0.0, 0.0, -2.209], [1.538, 2.664, -2.209], [3.076, 5.327, -2.209], [-3.076, 5.327, -0.315], [-1.538, 7.991, -0.315], [-1.538, 2.664, -0.315], [0.0, 5.327, -0.315], [1.538, 7.991, -0.315], [0.0, 0.0, -0.315], [1.538, 2.664, -0.315], [3.076, 5.327, -0.315], [-4.614, 6.215, 0.315], [3.076, 3.552, 0.315], [-3.076, 3.552, 0.315], [-1.538, 6.215, 0.315], [0.0, 8.879, 0.315], [4.614, 6.215, 0.315], [0.0, 3.552, 0.315], [1.538, 6.215, 0.315], [-4.614, 6.215, 2.203], [3.076, 3.552, 2.203], [-3.076, 3.552, 2.203], [-1.538, 6.215, 2.203], [0.0, 8.879, 2.203], [4.614, 6.215, 2.203], [0.0, 3.552, 2.203], [1.538, 6.215, 2.203], [0.0, 1.776, 2.826], [1.538, 4.44, 2.826], [-4.614, 4.44, 2.826], [-3.076, 7.103, 2.826], [4.614, 4.44, 2.826], [3.076, 7.103, 2.826], [-1.538, 4.44, 2.826], [0.0, 7.103, 2.826], [-0.0, 1.775, 4.722], [1.536, 4.441, 4.719], [-4.613, 4.438, 4.719], [-3.076, 7.099, 4.721], [4.615, 4.442, 4.719], [3.076, 7.104, 4.721], [-1.539, 4.439, 4.719], [0.0, 7.103, 4.722], [-4.615, 6.21, 5.359], [3.076, 3.55, 5.343], [-3.076, 3.552, 5.357], [-1.537, 6.211, 5.359], [0.001, 8.879, 5.354], [4.613, 6.217, 5.357], [-0.002, 3.552, 5.354], [1.538, 6.217, 5.357], [3.075, 3.55, 7.218], [-3.076, 3.554, 7.241], [-0.006, 3.556, 7.237], [0.005, 8.884, 7.238], [4.608, 6.214, 7.243], [1.543, 6.214, 7.243], [-1.53, 6.201, 7.245], [-4.623, 6.201, 7.245], [-1.535, 7.985, 7.839], [1.534, 2.657, 7.838], [3.075, 5.317, 7.859], [-1.548, 2.67, 7.87], [1.547, 7.998, 7.869], [6.137, 5.323, 7.874], [0.013, 5.323, 7.874], [-3.076, 5.322, 7.886], [-1.541, 7.991, 9.708], [1.541, 2.663, 9.705], [3.075, 5.295, 9.765], [1.53, 7.976, 9.768], [-1.529, 2.649, 9.77], [-3.075, 5.392, 9.785], [6.071, 5.329, 9.784], [0.082, 5.329, 9.785], [3.075, 3.516, 10.364], [-1.486, 6.203, 10.403], [-4.664, 6.203, 10.404], [1.578, 6.231, 10.427], [4.574, 6.23, 10.425], [-0.001, 3.541, 10.427], [0.003, 8.869, 10.428], [-3.075, 3.565, 10.54], [-4.642, 4.487, 12.012], [-1.5, 4.486, 12.018], [3.079, 6.868, 12.054], [-0.716, 7.45, 12.17], [0.739, 2.136, 12.173], [3.085, 3.646, 12.526], [-3.07, 6.48, 13.609], [1.127, 7.769, 13.967], [-1.118, 2.431, 13.965], [1.086, 4.858, 14.182], [5.082, 4.853, 14.185], [1.136, 1.772, 15.687], [-1.124, 7.097, 15.692], [3.08, 7.156, 15.868], [1.131, 9.501, 15.792], [-1.118, 4.172, 15.786], [3.083, 4.171, 15.846], [0.975, 7.572, 17.66], [-0.966, 2.245, 17.654], [-3.072, 7.522, 17.665], [1.034, 4.647, 17.663], [5.13, 4.643, 17.666], [-3.067, 4.646, 17.725], [1.02, 1.731, 19.524], [-1.02, 7.061, 19.536], [3.085, 7.098, 19.513], [0.988, 9.486, 19.528], [-0.976, 4.163, 19.528], [3.081, 4.172, 19.489]]}, "structure_relaxed_in_r2scan": {"lattice_angstrom": [[6.152, 5.327, 0.0], [-6.152, 5.327, 0.0], [4.679, 1.024, 36.165]], "species": ["Sc", "Sc", "Sc", "Ge", "Ge", "Ge", "Sc", "Ge", "Sc", "Ge", "Ge", "Sc", "Si", "Si", "Si", "Si", "Si", "Si", "Si", "Si", "Si", "C", "C", "C", "C", "C", "C", "C", "C", "Si", "Si", "Si", "Si", "Si", "Si", "Si", "Si", "C", "C", "C", "C", "C", "C", "C", "C", "Si", "Si", "Si", "Si", "Si", "Si", "Si", "Si", "C", "C", "C", "C", "C", "C", "C", "C", "Si", "Si", "Si", "Si", "Si", "Si", "Si", "Si", "C", "C", "C", "C", "C", "C", "C", "C", "Si", "Si", "Si", "Si", "Si", "Si", "Si", "Si", "C", "C", "C", "C", "C", "C", "C", "C", "Si", "Si", "Si", "Si", "Si", "Si", "Si", "Si", "C", "C", "C", "C", "C", "C", "C", "C", "Si", "Si", "Si", "Si", "Si", "Si", "Si", "Si", "C", "C", "C", "C", "C", "C", "C", "C", "Si", "Si", "Si", "Si", "Si", "Si", "Si", "Si", "C", "C", "C", "C", "C", "C", "C", "C", "Si", "Si", "Si", "Si", "Si", "Si", "Si", "Si", "C", "C", "C", "C", "C", "C", "C", "C", "Sc", "Sc", "Sc", "Sc", "Sc", "Ge", "Ge", "Ge", "Ge", "Sc", "Sc", "Sc", "Sc", "Sc", "Ge", "Ge", "Ge", "Ge", "Ge", "Ge", "Sc", "Sc", "Sc", "Sc", "Sc", "Sc", "Ge", "Ge", "Ge"], "cartesian_positions_angstrom": [[-1.603, 8.946, -14.899], [-3.547, 3.635, -14.772], [0.369, 3.636, -14.775], [0.402, 6.52, -14.716], [4.531, 6.518, -14.75], [-3.591, 6.527, -14.704], [0.497, 0.582, -13.01], [-1.577, 2.95, -12.855], [2.399, 5.941, -12.932], [0.817, 8.382, -12.822], [2.173, 3.054, -12.813], [-1.575, 6.233, -12.682], [4.557, 3.991, -12.293], [0.036, 5.317, -10.531], [-3.116, 5.322, -10.524], [-1.546, 2.632, -10.44], [1.484, 7.999, -10.383], [1.582, 2.665, -10.377], [-0.035, 10.621, -10.373], [3.122, 5.278, -10.354], [-1.542, 8.079, -10.272], [-1.536, 6.23, -9.869], [1.542, 6.213, -9.802], [0.006, 3.544, -9.831], [-4.615, 6.216, -9.781], [-3.093, 3.546, -9.828], [4.614, 6.218, -9.722], [0.014, 8.882, -9.648], [3.054, 3.547, -9.636], [-1.538, 6.217, -7.927], [0.005, 3.554, -7.915], [-3.087, 3.555, -7.913], [1.539, 6.217, -7.889], [-4.614, 6.218, -7.882], [4.614, 6.224, -7.853], [0.006, 8.884, -7.81], [3.066, 3.553, -7.802], [-1.54, 4.44, -7.297], [-0.004, 7.092, -7.248], [3.069, 7.113, -7.251], [-3.07, 7.09, -7.241], [0.005, 1.787, -7.248], [1.523, 4.449, -7.239], [-4.603, 4.449, -7.237], [4.613, 4.45, -7.211], [0.003, 1.782, -5.357], [1.528, 4.446, -5.351], [-4.606, 4.445, -5.35], [-3.072, 7.095, -5.351], [4.614, 4.447, -5.335], [3.072, 7.109, -5.358], [-1.539, 4.441, -5.377], [-0.003, 7.095, -5.354], [-4.614, 6.218, -4.716], [3.071, 3.55, -4.72], [-3.072, 3.555, -4.723], [-1.537, 6.21, -4.72], [0.003, 8.877, -4.72], [4.613, 6.224, -4.716], [-0.005, 3.555, -4.723], [1.538, 6.218, -4.717], [-4.614, 6.215, -2.832], [3.076, 3.552, -2.832], [-3.076, 3.552, -2.832], [-1.538, 6.215, -2.832], [0.0, 8.879, -2.832], [4.614, 6.215, -2.832], [0.0, 3.552, -2.832], [1.538, 6.215, -2.832], [-3.076, 5.327, -2.209], [-1.538, 7.991, -2.209], [-1.538, 2.664, -2.209], [0.0, 5.327, -2.209], [1.538, 7.991, -2.209], [0.0, 0.0, -2.209], [1.538, 2.664, -2.209], [3.076, 5.327, -2.209], [-3.076, 5.327, -0.315], [-1.538, 7.991, -0.315], [-1.538, 2.664, -0.315], [0.0, 5.327, -0.315], [1.538, 7.991, -0.315], [0.0, 0.0, -0.315], [1.538, 2.664, -0.315], [3.076, 5.327, -0.315], [-4.614, 6.215, 0.315], [3.076, 3.552, 0.315], [-3.076, 3.552, 0.315], [-1.538, 6.215, 0.315], [0.0, 8.879, 0.315], [4.614, 6.215, 0.315], [0.0, 3.552, 0.315], [1.538, 6.215, 0.315], [-4.614, 6.215, 2.203], [3.076, 3.552, 2.203], [-3.076, 3.552, 2.203], [-1.538, 6.215, 2.203], [0.0, 8.879, 2.203], [4.614, 6.215, 2.203], [0.0, 3.552, 2.203], [1.538, 6.215, 2.203], [0.0, 1.776, 2.826], [1.538, 4.44, 2.826], [-4.614, 4.44, 2.826], [-3.076, 7.103, 2.826], [4.614, 4.44, 2.826], [3.076, 7.103, 2.826], [-1.538, 4.44, 2.826], [0.0, 7.103, 2.826], [-0.0, 1.774, 4.723], [1.537, 4.44, 4.721], [-4.614, 4.438, 4.72], [-3.076, 7.098, 4.723], [4.615, 4.44, 4.721], [3.076, 7.104, 4.722], [-1.538, 4.437, 4.72], [-0.0, 7.101, 4.723], [-4.614, 6.21, 5.356], [3.076, 3.549, 5.343], [-3.076, 3.553, 5.352], [-1.538, 6.209, 5.356], [0.001, 8.877, 5.35], [4.613, 6.216, 5.352], [-0.001, 3.55, 5.349], [1.539, 6.217, 5.352], [3.076, 3.549, 7.226], [-3.076, 3.554, 7.243], [-0.004, 3.555, 7.239], [0.004, 8.882, 7.239], [4.607, 6.213, 7.245], [1.544, 6.214, 7.245], [-1.526, 6.201, 7.248], [-4.625, 6.201, 7.248], [-1.534, 7.983, 7.838], [1.534, 2.656, 7.837], [3.075, 5.317, 7.854], [-1.547, 2.672, 7.864], [1.547, 8.0, 7.864], [6.135, 5.321, 7.867], [0.017, 5.321, 7.866], [-3.076, 5.322, 7.879], [-1.543, 7.991, 9.712], [1.542, 2.664, 9.71], [3.075, 5.3, 9.764], [1.527, 7.968, 9.766], [-1.526, 2.64, 9.767], [-3.075, 5.382, 9.778], [6.075, 5.331, 9.781], [0.076, 5.331, 9.78], [3.075, 3.515, 10.364], [-1.488, 6.196, 10.389], [-4.663, 6.197, 10.389], [1.576, 6.231, 10.411], [4.575, 6.23, 10.41], [0.001, 3.538, 10.424], [-0.0, 8.865, 10.425], [-3.075, 3.561, 10.52], [-4.652, 4.481, 11.986], [-1.496, 4.479, 11.99], [3.077, 6.808, 12.11], [-0.741, 7.449, 12.182], [0.759, 2.133, 12.185], [3.084, 3.667, 12.512], [-3.072, 6.479, 13.596], [1.101, 7.822, 13.984], [-1.088, 2.492, 13.984], [1.079, 4.871, 14.203], [5.086, 4.869, 14.202], [1.143, 1.759, 15.697], [-1.132, 7.088, 15.695], [3.082, 7.204, 15.857], [1.108, 9.49, 15.847], [-1.093, 4.158, 15.849], [3.082, 4.163, 15.842], [0.973, 7.558, 17.67], [-0.964, 2.241, 17.67], [-3.071, 7.583, 17.675], [1.044, 4.66, 17.681], [5.12, 4.657, 17.678], [-3.07, 4.667, 17.759], [1.017, 1.736, 19.55], [-1.011, 7.063, 19.558], [3.085, 7.095, 19.523], [0.979, 9.488, 19.527], [-0.968, 4.169, 19.533], [3.085, 4.176, 19.527]]}}], "notes_on_the_results": {"notes": ["the search could add or remove atoms at the chemical potentials given, as if from a reservoir, and the interface energy includes what that gained; had the two crystals been their only source, with pure elements left over, the same cells would give 2.24 J/m², or less if those elements reacted in turn"]}, "run_times": ["structure search with the learned potential PET-MAD, 5 runs (118 to 186 atoms): 869 to 1,379 s each on 16 vCPUs (AMD EPYC).", "r²SCAN relaxation in our DFT code, 4 runs (118 to 186 atoms): 180 to 601 s each on 16 vCPUs (Intel Xeon).", "r²SCAN single point in our DFT code (118 atoms): 474 s on 16 vCPUs (Intel Xeon).", "r²SCAN single point in our DFT code, 3 runs (164 to 186 atoms): 156 to 418 s each on 16 vCPUs (AMD EPYC, Intel Xeon)."]}